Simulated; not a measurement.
{"material": "amorphous As₃₄Te₆₆", "nominal_atomic_percent": {"As": 34.0, "Te": 66.0}, "how_its_cells_were_made": "A learned potential (a NEP) cooled 6 melts of about 100 atoms (starting temperature 1200 K) at 0.7 to 2.1 K/ps, under 0.3 GPa, and another, PET-MAD, annealed them. VASP, in r²SCAN+rVV10 without spin, then relaxed each glass's atoms and volume at 0 K. The melts were cooled under a load, which was chosen to bring six trial glasses near their measured densities. So fast a quench leaves more disorder than a real glass has, and the composition may really crystallise or unmix.", "cell": "Number 6 of 6. One cell's values scatter about the glass's.", "atoms_in_the_cell": {"As": 34, "Te": 66}, "structure": {"method": "A learned potential's quench, last relaxed in r²SCAN+rVV10 by our DFT code.", "cubic_cell_side_angstrom": 14.928, "positions_angstrom": {"As": [[3.07, 0.08, 10.24], [4.24, 3.98, 7.1], [3.67, 0.14, 5.76], [4.16, 6.46, 7.57], [5.31, 0.52, 9.24], [1.55, 9.12, 12.01], [10.0, 9.85, 6.6], [11.94, 2.3, 8.46], [0.06, 5.31, 12.65], [8.16, 6.62, 7.63], [5.55, 8.89, 0.8], [6.99, 0.16, 5.88], [13.4, 1.36, 3.39], [8.07, 2.98, 8.14], [14.57, 12.8, 10.4], [10.29, 4.2, 5.13], [12.54, 5.48, 13.07], [12.16, 9.06, 3.89], [14.26, 7.66, 3.62], [5.31, 13.89, 7.3], [11.86, 11.33, 7.33], [11.53, 3.56, 11.86], [3.2, 8.0, 3.29], [3.38, 9.07, 8.32], [3.86, 8.42, 12.49], [0.88, 13.19, 3.7], [0.23, 14.93, 0.31], [3.74, 9.93, 14.44], [0.26, 3.06, 13.72], [13.45, 2.91, 10.36], [4.93, 11.81, 13.34], [4.1, 6.9, 1.18], [11.61, 8.03, 6.08], [2.8, 12.83, 5.26]], "Te": [[1.3, 7.87, 9.79], [0.86, 5.29, 1.84], [8.4, 14.28, 1.2], [4.03, 0.71, 13.9], [5.73, 6.35, 9.71], [6.05, 5.61, 2.45], [1.8, 0.36, 2.41], [12.46, 9.72, 0.23], [6.84, 5.76, 13.56], [8.98, 4.06, 14.04], [0.57, 12.31, 14.71], [1.22, 12.56, 7.42], [2.76, 4.34, 4.85], [4.77, 10.11, 2.99], [8.8, 13.15, 5.9], [9.63, 4.89, 9.03], [4.04, 13.29, 0.46], [7.84, 7.65, 11.91], [6.53, 14.14, 11.23], [12.87, 11.41, 4.91], [13.3, 3.41, 0.6], [13.6, 9.71, 8.44], [7.39, 11.73, 14.35], [12.97, 4.81, 4.94], [11.09, 0.67, 4.61], [3.61, 11.54, 9.47], [0.67, 7.0, 14.55], [2.02, 3.66, 8.6], [12.19, 6.96, 10.91], [9.35, 8.71, 8.86], [9.48, 6.72, 5.24], [13.05, 10.76, 10.99], [12.94, 14.39, 1.66], [6.38, 2.13, 14.47], [1.51, 0.37, 8.11], [8.38, 12.52, 8.49], [2.09, 9.5, 6.04], [2.32, 3.38, 0.42], [10.09, 12.24, 1.93], [5.47, 9.79, 10.89], [7.24, 4.05, 5.89], [5.68, 10.17, 6.77], [13.81, 2.79, 6.65], [11.62, 1.84, 13.91], [8.59, 10.28, 3.25], [4.62, 3.34, 3.05], [8.57, 8.2, 1.47], [7.99, 1.3, 12.27], [0.28, 7.32, 6.07], [10.55, 8.89, 13.27], [10.98, 6.74, 1.86], [12.12, 14.58, 8.18], [9.84, 4.2, 2.43], [13.73, 5.3, 9.27], [2.71, 2.56, 11.06], [14.4, 14.75, 5.33], [9.38, 11.25, 12.42], [13.72, 14.63, 12.03], [10.03, 14.33, 9.96], [6.02, 3.57, 9.74], [5.49, 14.46, 3.82], [12.83, 12.34, 13.81], [1.03, 9.38, 2.6], [5.82, 7.6, 5.82], [1.89, 11.93, 11.83], [8.74, 1.33, 3.29]]}}, "density": {"method": "The volume that VASP's r²SCAN+rVV10 gave after the learned potential's quench.", "known_error": "It was about 4% under the measured density in 32 chalcogenide glasses and films.", "g_per_cm3": 5.48}, "thermal_conductivity": {"method": "Calculated by the harmonic theory of Allen and Feldman, in r²SCAN+rVV10 without spin, by our plane-wave PAW DFT code. That relaxed the cell's atoms again at its volume, to 0.003 eV/Å, and found its force constants by perturbation theory, at 300 eV and Γ. They were interpolated to 4×4×4 wavevectors. The long-ranged forces of the Born charges are left out in this cell, where the filled and empty levels at that k-point, which may be a defect's, lie within 0.5 eV, and the levels there are smeared by 0.05 eV. A mode's diffusivity sums its couplings to the others by the heat flux, and we gave that sum's delta function a Gaussian's standard deviation of 0.29 meV, which is four spacings of the lower half of the modes. The modes have Bose–Einstein statistics, and the structure is frozen at every temperature. Anharmonicity, the long free paths of sound waves, any electrons' heat and a film's interfaces are left out.", "known_error": "It usually reads low, and it failed its check on changes. For about 35 chalcogenide glasses and films at room temperature, it gave a median of about 0.75 of the measured value, and 0.6 to 1.15 for eight in ten. Most bulk selenides read about 0.7, as did Ge₂Sb₂Te₅, the best-measured film, while one laboratory's films and two Te-rich glasses mostly read high. It followed the changes among bulk Ge–Ga–Se glasses, but among like tellurides it did worse than assuming none. Other temperatures are unchecked, and many such glasses soften or crystallise below 600 K.", "at_300_k_w_per_m_k": 0.123, "along_x_y_and_z_at_300_k_w_per_m_k": [0.122, 0.113, 0.135], "by_temperature_w_per_m_k": {"100 K": 0.117, "150 K": 0.121, "200 K": 0.122, "250 K": 0.123, "300 K": 0.123, "400 K": 0.124, "500 K": 0.124, "600 K": 0.124}}, "notes_on_the_results": {"remarks": ["1 of the 6 melts showed Bragg peaks at first, and ended amorphous only when cooled again, faster."]}, "run_times": ["r²SCAN+rVV10 relaxation, perturbation theory and Allen–Feldman sums in our DFT code (100 atoms): 2,835 s on 16 vCPUs (AMD EPYC)."]}